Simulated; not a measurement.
{"formula": "BaTiO3", "space_group": "Pm-3m", "property": "barrier to an ion's migration", "of": {"ion": "Ba", "charge": 2, "mechanism": "interstitial", "path": "the easiest"}, "method": {"name": "r²SCAN in a supercell, on paths from nudged elastic bands in the learned potential PET-MAD", "program": "The DFT code, with UPET 0.3.1 and ASE 3.30 for the paths", "known_error": "For insulators' own interstitials we have compared only four barriers with measurements, and plain r²SCAN was 0.2 to 0.4 eV too low for F in three fluorites, and 0.06 for Ag in AgBr."}, "notes": ["The barrier is the least energy, above the lowest form of one isolated interstitial, at which the hops that were found join into an endless path. The energy to make the interstitial, its binding to other defects, and zero-point motion are left out.", "The supercell has 80 atoms and repeats every 11.3 Å, with the crystal's lattice held. The interstitial is made by adding Ba²⁺, against a uniform background charge, so no polaron goes with it.", "The potential's own values and the hops' lengths come from structures that the learned potential PET-MAD relaxed and DFT didn't. The potential was trained on r²SCAN, and has no notion of charge.", "Fixed settings of the search for hops, unless a run says otherwise: BFGS relaxes the defect's forms to 0.015 eV/Å or for 150 steps, whichever comes first. A band starts with 5 to 9 images between its ends, and has springs of 1 eV/Å² and the improved tangent. FIRE moves it to 0.3 eV/Å or for 25 steps, and then, with its top image climbing and looser limits for the others, to 0.04 eV/Å or for 80 steps. A band that passes a resting place is split there. A top image that hasn't settled is then moved on its own, by BFGS. A hop is given up if its ends relax to other places, if over 0.12 eV/Å is left on its top image, or if an atom jumps over 2.2 Å between images. In a larger cell BFGS relaxes each form and saddle to 0.01 eV/Å or for 110 steps, with a saddle kept from moving along its band. Any band still running 120 minutes into the search is stopped, and so is any relaxation at 180 minutes.", "Fixed settings of DFT's correction of a hop: it takes up to 10 quasi-Newton steps, which start from the potential's force constants and move no atom over 0.2 Å. They end once the next is predicted to change the energy by under 0.02 eV, or 0.06 after the last that is allowed, and that change is added. A saddle whose first forces reach 0.15 eV/Å (rms) is also tested by a step off it.", "The remaining notes are on the crystal's structure and ground state.", "A measured crystal that otherwise matches it is reported with a distortion to a lower symmetry, which the calculated one lacks.", "The crystal lies 9 meV per atom above another structure of this formula, a measured one (COD 9016624) in space group R3m.", "A real form can lie above another if it is made at high pressure or temperature. DFT can also misrank two forms, as r²SCAN puts rutile above anatase, and hcp Co above bcc.", "The gap in r²SCAN is typically 20 to 30% too narrow, by our tests."], "caution": "Some of these results are doubtful; see the notes after them.", "values": {"barrier_eV": 0.11, "path_crosses_the_crystal": "along ⟨100⟩, or along a like direction in a separate row", "hops_calculated_in_DFT": [{"between": "two like forms of the interstitial", "atoms_move_by_Å": [1.4, 1.36, 1.25], "saddle_above_the_lowest_form_eV": 0.11}], "neighbours_of_the_ion_that_moves_farthest": {"at_the_limiting_saddle": "4 O at 2.22 to 2.52 Å and 3 Ti at 2.75 to 3.20 Å", "nearest_other_atom_there": "Ba at 2.72 Å", "nearest_O_there_had_they_not_moved": "1.55 to 2.49 Å"}, "by_the_learned_potential_alone": {"barrier_without_size_correction_eV": 0.27, "energies_along_the_limiting_hop_without_size_correction_eV": [0.0, 0.09, 0.23, 0.27, 0.24, 0.12, 0.0], "limiting_hop_bows_by_Å": 0.5}}, "structure": {"cell": {"a": 3.994}, "sites": [["Ba", "1a", 0, 0, 0], ["Ti", "1b", 0.5, 0.5, 0.5], ["O", "3c", 0, 0.5, 0.5]], "relaxed_in": "r²SCAN", "starting_structure": "a calculated one from the Materials Project"}, "measured": ["The measured activation energy for migration of its O atoms is 0.7 eV, by way of vacancies, from 466 to 1,273 K, from measured and published diffusion coefficients (assessed by Kessel et al., Physical Chemistry Chemical Physics, 2015).", "An activation energy can include the energy of making or freeing the defect that moves, and is a mean over the paths that are taken."], "ground_state": {"method": "r²SCAN", "program": "dft", "energy_above_hull_meV_per_atom": 9, "magnetic_order": "none"}, "notes_on_the_results": {"notes": ["In PET-MAD the perfect supercell is slightly unstable: relaxed from small random shifts, its atoms end up to 0.12 Å from their sites, and its energy falls by 6.8 meV per atom, or 0.55 eV in all. The hops are those of the distorted supercell, with one of each kind standing for the rest.", "As the potential relaxes it in this supercell, without DFT, the interstitial is a pair of Ba atoms 2.61 Å apart, in place of one on a site of Ba.", "The barrier isn't corrected for the strain between the defect and its periodic copies, which is often worth 0.1 eV. The potential's correction, from a cell of 320 atoms (16.0 Å), wasn't applied, since it would cancel over half of the barrier: it is −0.10 eV, on structures that the potential relaxed and DFT didn't.", "On the potential's interstitial and saddle, r²SCAN found forces of 0.12 eV/Å (rms). Relaxing them in r²SCAN moved atoms by up to 0.09 Å. That took 2 steps for the interstitial and 6 steps for the saddle.", "Joining hops into one network in all three directions takes 0.78 eV with a size correction, by a calculation that rests partly on structures which only the potential relaxed.", "In the supercell the potential has 0.27 eV for the saddle that limits its own easiest path, and on the same structures, with no atom moved, a second potential, PET-OMat, has 0.12 eV.", "The search follows a limited number of forms and hops, and can miss a lower path. Of 3 candidate hops, 2 were followed to a saddle."]}, "run_times": {"this_property": ["The learned potential PET-MAD, relaxations and nudged elastic bands for an interstitial's hops (81 atoms, at least 2 paths, minima and saddles relaxed again with 321 atoms): 4.8 min on 16 vCPUs (AMD EPYC).", "The learned potential PET-MAD, finite-difference Hessian to precondition DFT's steps, 2 runs (81 atoms): 95 to 96 s each on 4 vCPUs (AMD EPYC).", "r²SCAN single point, 10 runs (81 atoms, 1 k-point, charged cell): 49 to 62 s each on 4 vCPUs (Intel Xeon), summing to 9.4 min.", "Together these used 2.1 vCPU-hours."]}}